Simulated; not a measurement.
{"material": "Lu2Zn17", "space_group": "R-3m (166)", "method": "Plane-wave PAW DFT in our DFT code, on a perfect, fully ordered crystal, which may really be disordered, or stable only at another pressure or temperature. The main method, r²SCAN, relaxed it at 0 K within its space group, and searched its primitive cell for a lower electronic or magnetic state. Its Fermi surface is in r²SCAN, PBEsol, LAK (the meta-GGA of Lebeda, Aschebrock and Kümmel), HSE06 and r²SCAN with spin–orbit coupling, all from that structure and any moments, with no further search. Spin–orbit coupling is left out unless it's named. The interpolated bands were cut into sheets at a row of energies, for a thermal mean at 295 K, and Chambers's formula was summed over the electrons' semiclassical orbits on them, without magnetic breakdown. Except in any section on phonons, the scattering isn't calculated. Every state is assumed to have either the same mean free path λ or the same relaxation time, whose size then cancels from the weak-field Hall coefficient. In r²SCAN, PBEsol, LAK, HSE06 and r²SCAN with spin–orbit coupling the sheets are the program's coarser ones, since the run with the usual ones failed. The Hall tensors for assumed scattering in r²SCAN, PBEsol, LAK, HSE06 and r²SCAN with spin–orbit coupling, at 295 K, and any bands' parts of them, come instead from further runs, in which our own code summed the weak-field limit of Chambers's formula over the sheets' triangles, with no orbits. Those sheets were cut at the usual accuracy, though in PBEsol, LAK and r²SCAN with spin–orbit coupling without the program's optional refinement.", "definitions": "The Hall tensor R is that of E = (R B) × J, and is negative for electrons. Its mean is a third of its trace. The Hall density is 1/|eR|, from that mean, and counts the carriers only for a single round pocket. ρλ is the resistivity times an equal path, and its mean is that of the mean conductivity. The Hall mobility is the size of the mean R over the mean resistivity, so in an anisotropic metal it mixes directions. It's left out where the anisotropy is extreme, or puts it above the mobility for every choice of axes. The ballistic conductance is per area of the named plane. x lies along a, y in the plane of a and b, and z at right angles to both.", "tests": "Our tests, as shares of a Hall tensor's largest component (or of 0.5e-10 m³/C, if that is more), for assumed scattering: in the main method, finer meshes and sheets moved about 4,000 metals' tensors at 0 K by a median 0.3%, about one in 100 by over 10%, and the worst by 56%. Our own sum over the triangles stands in for the orbits where the usual sheets failed, where ρλ differs over tenfold between directions, or where the tensors at 0 and 295 K lie very far apart. In PBEsol, VASP with BoltzTraP2 repeated 131 cells of up to 8 atoms within a median 2.5% for equal paths and 5% for equal times, though a tenth were over about 20% off, and the worst 73%. The finer settings moved the mean transverse magnetoresistance at 100 T nm by a median 0.3% of itself and up to 20%, where it's over 0.001%. HSE06's k-mesh is twice as coarse as the others', and neither it nor the phonons' meshes were tested.", "lab_check": "Our Hall coefficients missed their lab check, which was fixed beforehand for equal paths. In 15 nonmagnetic compounds at room temperature, two of them silicides and none an aluminide, the main method's differed from the measured ones by a median 59%, with one sign wrong, and 5 of 14 elements' signs were wrong too. For equal times the compounds' differed by 57%, with no sign wrong. With the phonons' own scattering they differed by 39%, with no sign wrong, in the 14 that gave a value. Most of the measurements are of films or were read off figures, and three doubtful ones were left out. Other studies of three of our worst misses, which we looked for only afterwards, differ from those used by up to tenfold and lie nearer to ours, so these figures may overstate our errors up to twofold.", "series": ["The Lu–Zn system: Hall coefficients", "Crystals in R-3m with 2+3+6+6 Zn and 2 X in the primitive cell: Hall coefficients"], "doubts": ["Some of these results are doubtful; see the notes after them."], "with_the_phonons'_scattering": "Its phonons weren't calculated, so its stability is unchecked too.", "Hall_coefficient_at_295_K_for_assumed_scattering_1e-10_m3_C": {"r²SCAN": {"equal_mean_free_paths": {"field along a": 1.11, "field along c": 3.11, "mean": 1.78}, "equal_relaxation_times": {"field along a": -0.808, "field along c": 0.441, "mean": -0.392}}, "PBEsol": {"equal_mean_free_paths": {"field along a": 1.21, "field along c": 3.65, "mean": 2.02}, "equal_relaxation_times": {"field along a": -0.756, "field along c": 1.51, "mean": -0.002}}, "LAK": {"equal_mean_free_paths": {"field along a": 1.05, "field along c": 2.7, "mean": 1.6}, "equal_relaxation_times": {"field along a": -0.407, "field along c": -0.087, "mean": -0.3}}, "HSE06": {"equal_mean_free_paths": {"field along a": 0.988, "field along c": 2.96, "mean": 1.65}, "equal_relaxation_times": {"field along a": -0.646, "field along c": 0.338, "mean": -0.318}}, "r²SCAN with spin–orbit coupling": {"equal_mean_free_paths": {"field along a": 1.11, "field along c": 3.13, "mean": 1.78}, "equal_relaxation_times": {"field along a": -0.821, "field along c": 0.412, "mean": -0.41}}}, "its_mean_for_equal_paths": {"sign": "All 5 methods with a value have it positive, though they share that assumption.", "range_across_methods_1e-10_m3_C": 0.42, "as_percent_of_their_mean_size": 24.0, "equal_times_give_the_opposite_sign_in": ["r²SCAN", "LAK", "HSE06", "r²SCAN with spin–orbit coupling"]}, "from_that_mean": {"PBEsol": {"sign": "as of holes", "Hall_density_1e22_per_cm3": 3.09, "Hall_density_per_atom": 0.468, "Hall_mobility_for_each_nm_of_path_cm2_V_s": 1.08}}, "by_band_in_r²SCAN_for_equal_paths": {"about": "The bands near the Fermi level, upwards in energy, but for those with next to no part. Two that a screw axis sticks together on a face of the zone count as one.", "bands": [{"percent_of_the_conductivity": 1.2, "part_of_the_mean_Hall_coefficient_1e-10_m3_C": 1.11}, {"percent_of_the_conductivity": 54.6, "part_of_the_mean_Hall_coefficient_1e-10_m3_C": 6.96}, {"percent_of_the_conductivity": 42.4, "part_of_the_mean_Hall_coefficient_1e-10_m3_C": -5.01}, {"percent_of_the_conductivity": 1.8, "part_of_the_mean_Hall_coefficient_1e-10_m3_C": -1.28}]}, "magnetoresistance": {"about": "The rise of the resistivity in a field, in % and to no finer than 0.001, for equal paths. It depends only on the field times the path. A mean is over fields and currents along x, y and z. These values have no lab check.", "transverse_mean": {"r²SCAN": {"100 T nm": 4.7, "1000 T nm": 96.0}, "PBEsol": {"100 T nm": 4.8, "1000 T nm": 98.0}, "LAK": {"100 T nm": 4.3, "1000 T nm": 93.0}, "HSE06": {"100 T nm": 4.5, "1000 T nm": 94.0}, "r²SCAN with spin–orbit coupling": {"100 T nm": 4.6, "1000 T nm": 95.0}}, "longitudinal_mean": {"r²SCAN": {"100 T nm": 2.5, "1000 T nm": 34.0}, "PBEsol": {"100 T nm": 2.6, "1000 T nm": 34.0}, "LAK": {"100 T nm": 2.3, "1000 T nm": 32.0}, "HSE06": {"100 T nm": 2.4, "1000 T nm": 33.0}, "r²SCAN with spin–orbit coupling": {"100 T nm": 2.5, "1000 T nm": 33.0}}, "in_r²SCAN_at_100_T_nm": {"field along x": {"current along x": 2.6, "current along y": 4.6, "current along z": 4.8}, "field along y": {"current along x": 4.6, "current along y": 2.5, "current along z": 4.7}, "field along z": {"current along x": 4.6, "current along y": 4.6, "current along z": 2.5}}}, "Fermi_surface": {"r²SCAN": {"rho_lambda_1e-16_ohm_m2": {"along a": 19.4, "along c": 18.3, "mean": 19.0}, "mean_speed_1e5_m_s": 7.95, "ballistic_conductance_1e15_S_m2": {"(0001)": 0.396, "(10-10)": 0.389, "(11-20)": 0.385, "(10-11)": 0.396}}, "PBEsol": {"rho_lambda_1e-16_ohm_m2": {"along a": 19.2, "along c": 17.8, "mean": 18.7}, "mean_speed_1e5_m_s": 7.49, "ballistic_conductance_1e15_S_m2": {"(0001)": 0.407, "(10-10)": 0.395, "(11-20)": 0.391, "(10-11)": 0.403}}, "LAK": {"rho_lambda_1e-16_ohm_m2": {"along a": 20.0, "along c": 19.0, "mean": 19.7}, "mean_speed_1e5_m_s": 8.0, "ballistic_conductance_1e15_S_m2": {"(0001)": 0.382, "(10-10)": 0.377, "(11-20)": 0.373, "(10-11)": 0.383}}, "HSE06": {"rho_lambda_1e-16_ohm_m2": {"along a": 19.9, "along c": 18.7, "mean": 19.5}, "mean_speed_1e5_m_s": 8.7, "ballistic_conductance_1e15_S_m2": {"(0001)": 0.388, "(10-10)": 0.38, "(11-20)": 0.376, "(10-11)": 0.386}}, "r²SCAN with spin–orbit coupling": {"rho_lambda_1e-16_ohm_m2": {"along a": 19.5, "along c": 18.4, "mean": 19.1}, "mean_speed_1e5_m_s": 7.91, "ballistic_conductance_1e15_S_m2": {"(0001)": 0.395, "(10-10)": 0.388, "(11-20)": 0.384, "(10-11)": 0.395}}}, "at_0_K": {"Hall_coefficient_1e-10_m3_C": {"r²SCAN": {"equal_mean_free_paths": {"field along a": 0.493, "field along c": 2.85, "mean": 1.28}, "equal_relaxation_times": {"field along a": -1.05, "field along c": 0.506, "mean": -0.533}}}, "largest_change_of_a_component_with_finer_meshes_and_sheets_in_r²SCAN": {"equal_mean_free_paths": {"1e-10_m3_C": 0.004, "percent_of_the_largest_component": 0.1}, "equal_relaxation_times": {"1e-10_m3_C": 0.004, "percent_of_the_largest_component": 0.4}}}, "copper_calculated_likewise": {"Hall_coefficient_at_295_K_1e-10_m3_C": {"with_the_phonons'_scattering": {"r²SCAN": -0.399, "PBEsol": -0.389, "RPBE": -0.477}, "equal_mean_free_paths": {"r²SCAN": -0.357, "PBEsol": -0.358, "LAK": -0.35, "HSE06": -0.375}, "equal_relaxation_times": {"r²SCAN": -0.452, "PBEsol": -0.453, "LAK": -0.444, "HSE06": -0.472}}, "transverse_magnetoresistance_at_100_T_nm_percent": {"r²SCAN": 0.027, "PBEsol": 0.027, "LAK": 0.027, "HSE06": 0.028}}, "structure_in_r²SCAN": {"conventional_cell": {"lengths_A": [8.792, 8.792, 12.8973], "angles_deg": [90.0, 90.0, 120.0]}, "primitive_vectors_A": [[4.396, 2.538, 4.2991], [-4.396, 2.538, 4.2991], [0.0, -5.0761, 4.2991]], "fractional_sites": [["Lu", 0.3348, 0.3348, 0.3348], ["Lu", 0.6652, 0.6652, 0.6652], ["Zn", 0.1001, 0.1001, 0.1001], ["Zn", 0.8999, 0.8999, 0.8999], ["Zn", 0.0, 0.0, 0.5], ["Zn", 0.5, 0.0, 0.0], ["Zn", 0.0, 0.5, 0.0], ["Zn", 0.2987, 0.7013, 0.0], ["Zn", 0.0, 0.2987, 0.7013], ["Zn", 0.7013, 0.0, 0.2987], ["Zn", 0.7013, 0.2987, 0.0], ["Zn", 0.0, 0.7013, 0.2987], ["Zn", 0.2987, 0.0, 0.7013], ["Zn", 0.6479, 0.162, 0.6479], ["Zn", 0.6479, 0.6479, 0.162], ["Zn", 0.162, 0.6479, 0.6479], ["Zn", 0.3521, 0.838, 0.3521], ["Zn", 0.838, 0.3521, 0.3521], ["Zn", 0.3521, 0.3521, 0.838]]}, "notes_on_the_results": {"doubts": ["In HSE06 the program warned of a possible lower state, with a gap or unpaired spins, though true metals can get that warning too. None was searched for.", "The mean Hall coefficient's sign depends on the scattering: r²SCAN's for equal paths is the opposite of that for equal times, and so may be wrong.", "In r²SCAN its bands' parts of the mean Hall coefficient for equal paths nearly cancel, so unequal scattering could change even its sign."]}, "run_times": ["r²SCAN relaxation of the crystal, with a search for lower electronic states, in our DFT code (19 atoms): 303 s on 32 vCPUs (Intel Xeon).", "r²SCAN Fermi sheets at 295 K, with their orbits in a magnetic field, in our DFT code, in which at least one calculation stopped for want of memory: 251 s on 16 vCPUs (AMD EPYC).", "r²SCAN Fermi sheets at 295 K, with their orbits in a magnetic field, in our DFT code (19 atoms): 184 s on 16 vCPUs (Intel Xeon).", "r²SCAN Fermi sheets at 0 K, with their orbits in a magnetic field, in our DFT code, 2 runs (19 atoms): 108 to 155 s each on 16 vCPUs (AMD EPYC, Intel Xeon).", "PBEsol Fermi sheets at 295 K, with their orbits in a magnetic field, in our DFT code, in which at least one calculation stopped for want of memory: 1,545 s on 16 vCPUs (Intel Xeon).", "PBEsol Fermi sheets at 295 K, with their orbits in a magnetic field, in our DFT code (19 atoms): 228 s on 16 vCPUs (Intel Xeon).", "LAK Fermi sheets at 295 K, with their orbits in a magnetic field, in our DFT code, in which at least one calculation stopped for want of memory: 271 s on 16 vCPUs (AMD EPYC).", "LAK Fermi sheets at 295 K, with their orbits in a magnetic field, in our DFT code (19 atoms): 124 s on 16 vCPUs (AMD EPYC).", "HSE06 Fermi sheets at 295 K, with their orbits in a magnetic field, in our DFT code, in which at least one calculation stopped for want of memory: 324 s on 16 vCPUs (AMD EPYC).", "HSE06 Fermi sheets at 295 K, with their orbits in a magnetic field, in our DFT code (19 atoms): 206 s on 16 vCPUs (Intel Xeon).", "r²SCAN with spin–orbit coupling Fermi sheets at 295 K, with their orbits in a magnetic field, in our DFT code, in which at least one calculation stopped for want of memory: 912 s on 16 vCPUs (AMD EPYC).", "r²SCAN with spin–orbit coupling Fermi sheets at 295 K, with their orbits in a magnetic field, in our DFT code (19 atoms): 557 s on 16 vCPUs (Intel Xeon).", "r²SCAN Fermi sheets at 295 K, for the sum over their triangles, in our DFT code (19 atoms): 1,705 s on 16 vCPUs (AMD EPYC 9755).", "PBEsol Fermi sheets at 295 K, for the sum over their triangles, in our DFT code (19 atoms): 409 s on 16 vCPUs (Intel Xeon).", "LAK Fermi sheets at 295 K, for the sum over their triangles, in our DFT code (19 atoms): 129 s on 16 vCPUs (AMD EPYC).", "HSE06 Fermi sheets at 295 K, for the sum over their triangles, in our DFT code (19 atoms): 2,159 s on 16 vCPUs (Intel Xeon).", "r²SCAN with spin–orbit coupling Fermi sheets at 295 K, for the sum over their triangles, in our DFT code, in which at least one calculation stopped for want of memory: 535 s on 16 vCPUs (Intel Xeon).", "r²SCAN with spin–orbit coupling Fermi sheets at 295 K, for the sum over their triangles, in our DFT code (19 atoms): 236 s on 32 vCPUs (AMD EPYC)."]}